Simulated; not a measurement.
{"formula": "KMnF3", "space_group": "Pm-3m", "property": "the elastic constants, and the bulk, shear and Young's moduli", "method": {"name": "small strains, starting from the crystal as relaxed in LDA", "program": "our DFT code", "run_in": "LDA", "as_run": ["Our DFT code strained the relaxed crystal, in LDA."], "in_general": "The cell is strained slightly along each independent direction, its atoms are relaxed, and the elastic constants are read from the stresses, in the ground state's own method and magnetic order. The moduli are Hill's means for a dense polycrystal at 0 K. They say how a perfect crystal gives at first, and nothing of when it yields or breaks. Our DFT code, VASP or ABINIT gives the forces and stresses, and our own scripts fit the constants to them. Outside our DFT code they also relax the atoms, and they correct VASP's stress for its cutoff."}, "notes": ["Our DFT code strained the relaxed crystal, in LDA."], "values": {"bulk_modulus_in_GPa": 83, "shear_modulus_in_GPa": 31, "Young's_modulus_in_GPa": 82}, "structure": {"cell": {"a": 4.078}, "sites": [["K", "1a", 0, 0, 0], ["Mn", "1b", 0.5, 0.5, 0.5], ["F", "3c", 0, 0.5, 0.5]], "relaxed_in": "LDA", "starting_structure": "a measured one from the Crystallography Open Database"}, "notes_on_the_results": {"notes": ["Elastic constants in GPa (atoms relaxed under strains of about 1%): C₁₁ = 145, C₁₂ = 52.2, C₄₄ = 23.3.", "A polycrystal, by Hill's mean: bulk modulus 83.0 GPa, shear modulus 30.8 GPa, Young's modulus 82.2 GPa, Poisson's ratio 0.33."]}, "run_times": {"this_calculation": ["Our DFT code, LDA relaxation in a fixed cell for the elastic constants, 3 runs (10 atoms, 5×5×5 k-mesh, spin-polarised, 1 step): 5 to 8 s each on 4 vCPUs (AMD EPYC), summing to 21 s."]}}